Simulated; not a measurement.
{"formula": "Ra4AmO5", "space_group": "I4", "property": "band gap", "method": {"name": "HSE06, without phonons or spin–orbit coupling", "program": "our DFT code", "known_error": "We have no test on such magnets, and in our tests on four magnetic dioxides of actinides HSE06 missed the measured gap by 0.3 eV on average."}, "notes": ["Whether the gap is direct is judged in the zone of the magnetic cell, which is twice as large as the crystal's primitive cell and folds its bands.", "With americium this gap may depend on the code: in our one test, of its diiodide, VASP's was 0.4 eV narrower than our DFT code's.", "HSE06 with spin–orbit coupling isn't set up here for magnets.", "Spin–orbit coupling, which is left out, splits a partly filled f shell, and may change this gap markedly.", "The remaining notes are on the crystal's structure and ground state.", "Nearly all the compounds of Am and Ra from which the hull is built are copies of like elements' compounds, so a missing competing phase is likelier than usual.", "A partly filled 5f shell has several states in r²SCAN, and a calculation can end in one that is up to 0.1 eV per atom above the lowest, with another gap and another ranking of the magnetic orders. In our tests, r²SCAN's volumes for metals with moments on americium ran from 4 to 15% too large. In our tests against measurement, r²SCAN bound trivalent americium too weakly, by about 0.8 eV for each Am atom, and tetravalent by 0.4. So it can make americium divalent where it really isn't.", "The ground state's moments on americium are the spins alone, without the orbital moments that spin–orbit coupling brings. In trivalent americium, the usual kind, the orbital moment cancels the spin, so americium may really have no moment.", "DFT can miss strong correlation in the 5f bands of americium, so the real states at the Fermi level may be quite different.", "Without a U, r²SCAN can turn an insulating oxide or halide with moments into a metal.", "r²SCAN can give a metal moments that are too large, or that the real one lacks, and can choose the wrong order."], "structure": {"cell": {"a": 8.731, "c": 5.833}, "sites": [["Ra", "8c", 0.104, 0.2974, 0], ["Am", "2a", 0, 0, 0.4832], ["O", "2a", 0, 0, 0.1043], ["O", "8c", 0.0909, 0.2764, 0.5241]], "relaxed_in": "r²SCAN", "starting_structure": "a guess, made by putting other elements into another crystal's structure, with its cell estimated from like compounds, by learned potentials and a fit to DFT's volumes"}, "values": {"band_gap_eV": 0.62, "gap_type": "indirect, but nearly direct", "least_direct_gap_eV": 0.63, "band_gap_with_spin_orbit_eV": null}, "ground_state": {"method": "r²SCAN", "program": "our DFT code", "energy_above_hull_meV_per_atom": 32, "band_gap_eV": 0.0, "band_gap_with_spin_orbit_eV": 0.0, "magnetic_order": "antiferromagnetic"}, "notes_on_the_results": {"notes": ["The structure was relaxed as a metal's, since r²SCAN leaves it no gap.", "The remaining notes are on the crystal's structure and ground state.", "Spin–orbit coupling takes the ground state's density of states at the Fermi level from 0.14 to 0.00 per eV per atom."]}, "run_times": {"this_property": ["Our DFT code, HSE06 single point with band energies, 2 runs (20 atoms, 8 k-points, spin-polarised): 6.6 min (bands at 1 k-point) and 8.6 min (bands at 3 k-points) on 32 vCPUs (Intel Xeon).", "Our DFT code, PBEsol+U single point (20 atoms, 8 k-points, spin-polarised): 20 s on 4 vCPUs (Intel Xeon).", "Our DFT code, HSE06 single point (20 atoms, 8 k-points, spin-polarised): 2.8 min on 32 vCPUs (Intel Xeon).", "Together these used 9.6 vCPU-hours."]}}